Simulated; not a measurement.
{"formula": "InVO4", "space_group": "C2/m", "property": "Raman spectrum", "method": {"name": "harmonic modes at Γ, from force constants, Born charges and Raman tensors by perturbation theory in r²SCAN, with Placzek's formula for a powder's areas at 532 nm and 300 K, off resonance", "program": "The DFT code, with our own scripts for the modes, their symmetries and their areas", "known_error": "In our tests on 40 insulators, half of 110 measured Raman lines were met within 1.4%, and nine in ten within 7%; the line of largest area was the one that is measured strongest in 8 of 10 crystals (whose spectra we took from memory), and no efficiency was set against a measured one."}, "notes": ["Strongest means of largest area. Widths aren't calculated, and a narrow line may stand taller.", "Only a few kinds of bond are examined in naming a mode's motion, so it may also stretch others.", "Wavevectors q are in the reciprocal axes of the conventional cell.", "The remaining notes are on the crystal's structure and ground state.", "A real form can lie above another if it is made at high pressure or temperature. DFT can also misrank two forms, as r²SCAN puts rutile above anatase, and hcp Co above bcc.", "In our tests on thirteen oxides of pentavalent V, the gap in r²SCAN was from 13% narrower than the measured one to 30% wider, and more often wider."], "caution": "Some of these results are doubtful; see the notes after them.", "structure": {"cell": {"a": 10.305, "b": 9.43, "c": 7.059, "beta": 104.82}, "sites": [["In", "4g", 0, 0.1875, 0], ["In", "4i", 0.2111, 0, 0.3684], ["V", "4h", 0, 0.252, 0.5], ["V", "4i", 0.2732, 0, 0.9051], ["O", "4i", 0.1412, 0, 0.0388], ["O", "4i", 0.2067, 0, 0.6622], ["O", "8j", 0.048, 0.1554, 0.313], ["O", "8j", 0.1324, 0.3498, 0.6078], ["O", "8j", 0.1402, 0.3512, 0.0269]], "relaxed_in": "r²SCAN", "starting_structure": "a calculated one from the Materials Project"}, "values": {"lines_allowed_by_symmetry": 36, "strongest_line_cm-1": 958, "strongest_line_percent_of_area": 13, "strongest_line_efficiency_1e-9_per_cm_per_sr": 100, "total_efficiency_1e-9_per_cm_per_sr": 800, "lines": [{"frequency_cm-1": 42, "symmetry": "Bg", "area_percent_of_strongest": null, "kinetic_energy_and_motion": "In 52%, O 40%"}, {"frequency_cm-1": 63, "symmetry": "Bg", "area_percent_of_strongest": 1, "kinetic_energy_and_motion": "O 78%; turns VO₄ groups"}, {"frequency_cm-1": 72, "symmetry": "Bg", "area_percent_of_strongest": 20, "kinetic_energy_and_motion": "In 51%, O 36%"}, {"frequency_cm-1": 80, "symmetry": "Ag", "area_percent_of_strongest": 38, "kinetic_energy_and_motion": "In 56%, O 23%, V 21%"}, {"frequency_cm-1": 91, "symmetry": "Bg", "area_percent_of_strongest": 8, "kinetic_energy_and_motion": "O 66%, In 30%; turns VO₄ groups"}, {"frequency_cm-1": 101, "symmetry": "Ag", "area_percent_of_strongest": 4, "kinetic_energy_and_motion": "In 54%, O 26%, V 20%"}, {"frequency_cm-1": 111, "symmetry": "Bg", "area_percent_of_strongest": "<1", "kinetic_energy_and_motion": "O 50%, In 30%, V 21%"}, {"frequency_cm-1": 135, "symmetry": "Bg", "area_percent_of_strongest": "<1", "kinetic_energy_and_motion": "O 75%, V 16%"}, {"frequency_cm-1": 139, "symmetry": "Ag", "area_percent_of_strongest": 22, "kinetic_energy_and_motion": "O 48%, In 43%"}, {"frequency_cm-1": 152, "symmetry": "Ag", "area_percent_of_strongest": 29, "kinetic_energy_and_motion": "In 57%, O 29%"}, {"frequency_cm-1": 160, "symmetry": "Bg", "area_percent_of_strongest": 6, "kinetic_energy_and_motion": "O 47%, In 44%"}, {"frequency_cm-1": 178, "symmetry": "Ag", "area_percent_of_strongest": 6, "kinetic_energy_and_motion": "O 80%, V 18%"}, {"frequency_cm-1": 239, "symmetry": "Bg", "area_percent_of_strongest": 6, "kinetic_energy_and_motion": "O 66%, In 27%"}, {"frequency_cm-1": 273, "symmetry": "Ag", "area_percent_of_strongest": 19, "kinetic_energy_and_motion": "O 71%, In 24%"}, {"frequency_cm-1": 292, "symmetry": "Ag", "area_percent_of_strongest": 30, "kinetic_energy_and_motion": "O 46%, V 31%, In 23%"}, {"frequency_cm-1": 300, "symmetry": "Bg", "area_percent_of_strongest": 26, "kinetic_energy_and_motion": "O 65%, V 19%, In 17%"}, {"frequency_cm-1": 309, "symmetry": "Ag", "area_percent_of_strongest": 15, "kinetic_energy_and_motion": "O 60%, V 21%, In 19%"}, {"frequency_cm-1": 315, "symmetry": "Bg", "area_percent_of_strongest": 2, "kinetic_energy_and_motion": "O 54%, V 31%, In 16%; stretches In–O"}, {"frequency_cm-1": 333, "symmetry": "Ag", "area_percent_of_strongest": 34, "kinetic_energy_and_motion": "O 84%; bends VO₄ groups"}, {"frequency_cm-1": 335, "symmetry": "Bg", "area_percent_of_strongest": 15, "kinetic_energy_and_motion": "O 69%, V 25%; bends VO₄ groups"}, {"frequency_cm-1": 338, "symmetry": "Ag", "area_percent_of_strongest": 22, "kinetic_energy_and_motion": "O 70%, V 22%; bends VO₄ groups"}, {"frequency_cm-1": 355, "symmetry": "Ag", "area_percent_of_strongest": 16, "kinetic_energy_and_motion": "O 81%; bends VO₄ groups"}, {"frequency_cm-1": 373, "symmetry": "Bg", "area_percent_of_strongest": 4, "kinetic_energy_and_motion": "O 73%, V 24%; bends VO₄ groups"}, {"frequency_cm-1": 377, "symmetry": "Ag", "area_percent_of_strongest": 64, "kinetic_energy_and_motion": "O 79%, V 20%; bends VO₄ groups"}, {"frequency_cm-1": 395, "symmetry": "Bg", "area_percent_of_strongest": 12, "kinetic_energy_and_motion": "O 84%; bends VO₄ groups"}, {"frequency_cm-1": 402, "symmetry": "Ag", "area_percent_of_strongest": 48, "kinetic_energy_and_motion": "O 94%; bends VO₄ groups"}, {"frequency_cm-1": 436, "symmetry": "Bg", "area_percent_of_strongest": 22, "kinetic_energy_and_motion": "O 95%; bends VO₄ groups"}, {"frequency_cm-1": 483, "symmetry": "Ag", "area_percent_of_strongest": 17, "kinetic_energy_and_motion": "O 91%; bends VO₄ groups"}, {"frequency_cm-1": 664, "symmetry": "Ag", "area_percent_of_strongest": 13, "kinetic_energy_and_motion": "O 76%, V 24%; stretches V–O antisymmetrically"}, {"frequency_cm-1": 690, "symmetry": "Bg", "area_percent_of_strongest": 12, "kinetic_energy_and_motion": "O 67%, V 33%; stretches V–O antisymmetrically"}, {"frequency_cm-1": 787, "symmetry": "Ag", "area_percent_of_strongest": 21, "kinetic_energy_and_motion": "O 82%, V 18%; stretches V–O"}, {"frequency_cm-1": 872, "symmetry": "Bg", "area_percent_of_strongest": 10, "kinetic_energy_and_motion": "O 67%, V 33%; stretches V–O antisymmetrically"}, {"frequency_cm-1": 911, "symmetry": "Bg", "area_percent_of_strongest": 56, "kinetic_energy_and_motion": "O 67%, V 33%; stretches V–O antisymmetrically"}, {"frequency_cm-1": 932, "symmetry": "Ag", "area_percent_of_strongest": 26, "kinetic_energy_and_motion": "O 74%, V 26%; stretches V–O antisymmetrically"}, {"frequency_cm-1": 958, "symmetry": "Ag", "area_percent_of_strongest": 100, "kinetic_energy_and_motion": "O 90%; stretches V–O"}, {"frequency_cm-1": 975, "symmetry": "Ag", "area_percent_of_strongest": 70, "kinetic_energy_and_motion": "O 95%; stretches V–O"}], "optical_modes_by_where_symmetry_allows_them": {"Raman": "19Ag + 17Bg", "infrared": "14Au + 19Bu"}, "mean_electronic_permittivity": 3.85}, "ground_state": {"method": "r²SCAN", "program": "dft", "energy_above_hull_meV_per_atom": 24, "magnetic_order": "none"}, "notes_on_the_results": {"notes": ["Its lines under 50 cm⁻¹ aren't counted among the strongest, in the shares or in the efficiencies. They lie close to the laser's own line, and their areas go nearly as the inverse square of an unsure frequency. As calculated, and in percent of the strongest line above 50 cm⁻¹, the area is 16 at 42 cm⁻¹.", "The line at 975 cm⁻¹ is 70% as strong as the strongest, so the calculation's error could make them change places.", "In the vibration at 958 cm⁻¹, with the largest move of an atom taken as 0.1 Å, the first-order changes of length include 0.00 to +0.11 Å for V–O (1.66 to 1.84 Å long, and changing most at 1.66) and −0.10 to 0.00 Å for In–O (2.09 to 2.26 Å long, and changing most at 2.12).", "For the three strongest lines above 50 cm⁻¹, the sites with at least 15% of the kinetic energy are: O4 (84%) in the Ag line at 958 cm⁻¹; O5 (79%) in the Ag line at 975 cm⁻¹; O5 (27%), O2 (21%) and V2 (17%) in the Ag line at 377 cm⁻¹. An element's sites are numbered in the structure's order.", "Its harmonic spectrum, by frozen waves, has a mode of 49i cm⁻¹ at q = (1, 0, 1/2), so the crystal may distort at 0 K, and all of this is for the undistorted structure.", "The remaining notes are on the crystal's structure and ground state.", "The crystal lies 24 meV per atom above another structure of this formula, a measured one (COD 2106117) in space group Cmcm."]}, "run_times": {"this_property": ["r²SCAN DFPT Γ-point phonons, permittivity and Born charges with their ground state (24 atoms, 36 k-points, further k-points of its own for the field's response): 71 s on 16 vCPUs (AMD EPYC).", "r²SCAN DFPT Raman tensors and χ⁽²⁾ with their ground state (24 atoms, 3×3×3 k-mesh, further k-points of its own for the field's response): 98 s on 16 vCPUs (AMD EPYC).", "Together these used 45 vCPU-minutes."]}}